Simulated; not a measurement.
{"property": "migration barrier of a dopant or an impurity", "host": "Ge", "host_structure": "diamond-cubic", "guest": "La", "defect": "interstitial La", "charge": 3, "unpaired_electrons": 0, "choice_of_charge": "Only this charge was tried. It needn't be the stable one at a given Fermi level.", "definition": "The highest point of the lowest path that was found on which the guest can travel without end in at least one direction, counted from the defect's lowest form (a form is a relaxed local minimum), at a fixed charge and spin. As for diffusion in equilibrium, the path needn't pass through that form, though a guest that starts there has to get out of it first. The guest may take a host atom's site while that atom stays beside it (within 3.3 Å for the lowest form, unless the path has a lower one, and about 4.7 Å on the way, or 0.3 Å more in the larger cell). It leaves out the energy to form the defect, and any trapping at others.", "method": "Plane-wave PAW DFT in our DFT code, on the host's r²SCAN lattice, with the supercell fixed and all atoms free. Forms were relaxed from many starts and joined by climbing-image elastic bands, in r²SCAN at 420 eV, in 64 sites with 2×2×2 k-points. The search then went on from its low forms and hops in 216 sites with one mean-value k-point. In all it took 52 relaxations and 68 bands in r²SCAN. r²SCAN's barrier is from single points on the deciding structures, at 520 eV with 2×2×2 k-points. HSE06's adds to each of those the change from r²SCAN to HSE06 in the 64-site cell, where both relaxed the forms and the bands. HSE06 had no search of its own. The barrier has no spin polarisation. Single points at 420 eV, with the searches' k-points, then tested the lowest form and the highest saddle against r²SCAN's triplet and, if that lay under 2.5 eV above, against a start with opposite spins. Warnings about magnetism can come from those. A charged cell has a uniform background, and no correction, which would nearly cancel in a barrier. There is no zero-point, thermal, spin–orbit or added dispersion term.", "known_errors": "Against measured barriers of interstitials, r²SCAN missed 13 in covalent semiconductors, mostly silicon, by 0.11 eV on average (at worst 0.75 too low); 5 of H, Li and He in TiO₂, SnO₂ and In₂O₃ by 0.42 eV on average (at worst 1.15 too low); and 10 loosely measured ones, most in nitrides, by 0.43 eV on average (at worst 1.15 too low). HSE06 did about as well. None was of a halogen or in HfO₂, ZrO₂ or Al₂O₃, and a measured barrier can include trapping or be along a harder direction. The search can miss a lower form or path. A second one, with other random starts and twice the effort, moved 3 of 97 barriers by over 0.1 eV. VASP, on the same structures, came within 0.02 eV of 18 r²SCAN barriers of closed-shell defects in hosts with a gap, on average, and 0.11 at worst.", "doubts": ["Some of these results are doubtful; see the notes after them."], "migration_barrier_eV": {"r2SCAN": null, "HSE06": null}, "why_null": {"r2SCAN": "An elastic band at the top of the path is highest at an end that lies above its own form, so that hop's saddle wasn't found. In r²SCAN, at the saddle, holes have spread into the host's valence band, so the defect doesn't hold this charge there.", "HSE06": "An elastic band at the top of the path is highest at an end that lies above its own form, so that hop's saddle wasn't found. In r²SCAN, at the saddle, holes have spread into the host's valence band, so the defect doesn't hold this charge there."}, "path": {"about": "Structures and energies here are r²SCAN's as relaxed, before the final single points, and energies count from form A. A letter stands for all of a form's copies by symmetry, and a hop may be taken either way. Up to five of the lowest forms are listed, with those on the path. Other atoms than those named may lie well off their sites. A hop's end can differ from its form's energy, since with few k-points the copies do, and since nearly alike structures count as one form.", "forms": {"A": {"r2SCAN_energy_eV": 0.0, "is": "La between the sites. Nearest to the guest are 4 Ge at 2.77 to 2.78 Å and 6 Ge at 3.02 to 3.03 Å."}, "B": {"r2SCAN_energy_eV": 1.07, "is": "La between the sites. Nearest to the guest are 7 Ge at 2.78 to 2.98 Å, 2 Ge at 3.21 Å and 1 Ge at 3.45 Å."}, "C": {"r2SCAN_energy_eV": 1.18, "is": "La between the sites, with a displaced Ge atom 3.0 Å from it. Nearest to the guest are 6 Ge at 3.01 to 3.26 Å and 4 Ge at 3.49 to 3.59 Å."}}, "hops": [{"hop": 1, "between": ["A", "B"], "largest_moves": "Ge by 1.5 Å and La by 0.7 Å", "r2SCAN_energies_along_it_eV": [0.0, 0.24, 0.9, 1.13, 1.28]}, {"hop": 2, "between": ["B", "C"], "largest_moves": "Ge by 1.3 Å and La by 1.2 Å", "r2SCAN_energies_along_it_eV": [1.15, 1.11, 1.21, 1.21, 1.24], "is_the_highest": true}], "a_sequence_of_hops_that_repeats": [1, 2, 2, 1], "at_the_highest_saddle": "Nearest to the guest are 6 Ge at 3.01 to 3.26 Å and 4 Ge at 3.49 to 3.59 Å."}, "r2SCAN_as_relaxed_by_sites_in_the_supercell_eV": {"64": 1.34, "216": 1.28, "64, for the larger cell's form and saddle": 1.33}, "structures": {"about": "The cells are the host's r²SCAN ones. The atoms are those within 4.5 Å of the guest, in Å from it, as r²SCAN relaxed them. The saddle needn't lie beside the lowest form.", "space_group": "Fd-3m (227)", "conventional_cell_ang": [[5.675, 0.0, 0.0], [0.0, 5.675, 0.0], [0.0, 0.0, 5.675]], "supercell_ang": [[0.0, -17.025, 0.0], [-17.025, 0.0, 0.0], [0.0, 0.0, -17.025]], "lowest_form": ["La 0.00 0.00 0.00", "Ge 1.60 -1.60 -1.59", "Ge 1.60 1.59 1.60", "Ge -1.59 -1.60 1.60", "Ge -1.61 1.60 -1.60", "Ge 0.00 0.00 -3.02", "Ge -0.01 3.02 0.00", "Ge -3.02 0.00 0.00", "Ge 3.02 -0.01 0.01", "Ge 0.01 -3.03 0.01", "Ge 0.00 -0.01 3.03"], "highest_saddle": ["La 0.00 0.00 0.00", "Ge -2.13 -1.19 -1.76", "Ge 1.91 -0.24 2.32", "Ge 1.26 2.17 1.67", "Ge 0.27 -1.84 -2.41", "Ge -2.66 -1.69 0.67", "Ge 1.71 2.66 -0.79", "Ge -1.21 2.56 2.05", "Ge -2.52 1.27 -2.15", "Ge 3.12 -1.63 0.65", "Ge 1.67 -3.08 -0.76", "Ge -1.14 -3.07 2.07", "Ge 0.26 -1.64 3.52", "Ge 3.11 1.18 -2.19", "Ge 1.69 -0.23 -3.63"]}, "notes_on_the_results": {"doubts": ["At the lowest form or the saddle a carrier is only weakly bound, and spreads over much of the supercell.", "The lowest form's or the saddle's largest moves, in the smaller cell and then in HSE06, add up to over 0.8 Å, so HSE06's value is less sure."]}, "warnings_in_any_run_including_those_set_aside": {"cutoff_below_recommended": "The cutoff of 420 eV is below the recommended 500 eV.", "neb_end_point": "The last end point has a residual force of 0.0828 eV/Å, so the barrier from this end point is underestimated.", "lost_moment": "An atom or the cell lost its initial magnetic moment.", "barrier_in_doubt": "The path is highest at an end point, so it has no barrier, to the accuracy of force_tolerance.", "changed_filling": "Electrons may have switched bands or orbitals since an earlier SCF run.", "neb_electronic_states": "The barrier may be based on energies from two different electronic states.", "gap_may_close": "At image 5: The band gap may be spurious or overestimated because this calculation uses exact exchange with too few k-points."}, "run_times": ["a first look at one charge, with several r²SCAN relaxations side by side, in our DFT code (65 atoms): 588 s on 16 vCPUs (AMD EPYC).", "a stretch of the search, which is many r²SCAN relaxations and elastic bands, in our DFT code, 5 runs (65 atoms): 3,587 to 6,269 s each on 16 vCPUs (AMD EPYC).", "r²SCAN single point, in our DFT code, 2 runs (65 atoms): 64 to 70 s each on 16 vCPUs (AMD EPYC).", "a stretch of the search, which is many r²SCAN relaxations and elastic bands, in our DFT code, 3 runs (217 atoms): 6,387 to 6,783 s each on 32 vCPUs (AMD EPYC).", "r²SCAN single point, at the higher cutoff and on the finer mesh, in our DFT code, 4 runs (217 atoms): 632 to 736 s each on 16 vCPUs (AMD EPYC).", "relaxations in r²SCAN and then in HSE06, in our DFT code (65 atoms): 297 s on 16 vCPUs (AMD EPYC).", "elastic bands in r²SCAN and then in HSE06, with their ends' relaxations, in our DFT code, 3 runs (65 atoms): 2,527 to 4,103 s each on 16 vCPUs (AMD EPYC).", "HSE06 single point, in our DFT code (65 atoms): 248 s on 16 vCPUs (AMD EPYC).", "r²SCAN single points that test a closed shell against spin-polarised states, in our DFT code (217 atoms): 681 s on 32 vCPUs (AMD EPYC).", "r²SCAN and HSE06 single points that test a closed shell against spin-polarised states, in our DFT code, 2 runs (65 atoms): 1,767 to 1,849 s each on 16 vCPUs (AMD EPYC)."]}